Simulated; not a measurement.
{"formula": "IrBe2", "space_group": "Cmcm", "property": "Bader charges", "method": {"name": "r²SCAN, with Bader's analysis of the density", "program": "our DFT code", "known_error": "In our tests on over 100 crystals, our DFT code's and VASP's mean charges of an element differed by 0.01 e in the median, and by about 0.3 e at most, in perchlorates, where our DFT code's match a calculation with all the electrons."}, "notes": ["A Bader charge is not an oxidation state: in a salt it's usually smaller, and in an alloy it also counts how the atoms share the space.", "Our own script averages the atoms' charges, and gives any maximum of the density on a bond between two like atoms of a non-metal or metalloid to those atoms.", "Electrons between the atoms, as in an electride, count as an atom's unless the density has a maximum there.", "The values leave out spin–orbit coupling."], "structure": {"cell": {"a": 2.832, "b": 11.689, "c": 3.644}, "sites": [["Ir", "4c", 0, 0.102, 0.25], ["Be", "4c", 0, 0.435, 0.25], ["Be", "4c", 0, 0.7641, 0.25]], "relaxed_in": "r²SCAN", "starting_structure": "a calculated one from the Open Quantum Materials Database"}, "values": {"mean_charges_e": {"Ir": -3.19, "Be": 1.59}, "mean_basin_volumes_Å3": {"Ir": 26.2, "Be": 2.0}}, "ground_state": {"method": "r²SCAN", "program": "our DFT code", "energy_above_hull_meV_per_atom": 0, "magnetic_order": "none"}, "run_times": {"this_property": ["Our DFT code, r²SCAN single point with Bader charges (6 atoms, 1,512 k-points): 28 s on 4 vCPUs (Intel Xeon)."]}}